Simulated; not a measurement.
{"formula": "NaZnF3", "space_group": "Pnma", "property": "band gap", "method": {"name": "HSE06, without phonons or spin–orbit coupling, but for the values that name the coupling", "program": "dft"}, "values": {"band_gap_eV": 6.39, "gap_type": "direct", "valence_top_at": "Γ", "conduction_bottom_at": "Γ", "least_direct_gap_eV": 6.39, "band_gap_with_spin_orbit_eV": 6.38}, "structure": {"cell": {"a": 5.584, "b": 7.719, "c": 5.364}, "sites": [["Na", "4c", 0.0613, 0.25, 0.4821], ["Zn", "4a", 0, 0, 0], ["F", "4c", 0.4606, 0.25, 0.6087], ["F", "8d", 0.1997, 0.5568, 0.6954]], "relaxed_in": "r²SCAN", "starting_structure": "a measured one from the Crystallography Open Database"}, "ground_state": {"method": "r²SCAN", "program": "dft", "energy_above_hull_meV_per_atom": 0, "band_gap_eV": 4.64, "magnetic_order": "none"}, "notes_on_the_results": {"notes": ["The gap with spin–orbit coupling is HSE06's, less the 0.01 eV that the coupling takes from the gap in r²SCAN on this structure."], "on_the_method": {"known_error": "In our tests on 19 halides to which it gave over 6 eV, HSE06 was 2 eV narrower than the measured gap on average."}}, "run_times": {"this_property": ["HSE06 single point with band energies (20 atoms, 24 k-points, bands at 5 k-points): 18 s on 16 vCPUs (AMD EPYC).", "r²SCAN+SOC single point with band energies (20 atoms, 36 k-points, with a search for the band edges over many further k-points): 13 s on 16 vCPUs (AMD EPYC).", "Together these used 8.3 vCPU-minutes.", "Of these, the runs added for a study of the band edges with spin–orbit coupling (methods run: r²SCAN+SOC) used 3.5 vCPU-minutes.", "A calculation may also rest on runs that weren't added for it."]}}